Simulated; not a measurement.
{"defect": "interstitial H", "place": "0.4 Å into the monolayer MoS₂ from interface 1, monolayer MoS₂ under amorphous SiO₂", "stack": "amorphous SiO₂ on monolayer MoS₂", "series": ["interstitial H in a stack of amorphous SiO₂ on monolayer MoS₂, by its depth at interface 1, monolayer MoS₂ under amorphous SiO₂"], "model": "The clean cell has 183 atoms and is 12.7 × 11.0 Å in the plane. It repeats 6 Å of monolayer MoS₂ and 16 Å of amorphous SiO₂, with no vacuum. The periodic stack alternates unstrained monolayer MoS₂ with amorphous SiO₂, whose outermost O atoms are 14 Å apart, across van der Waals gaps. The oxide's faces have 2.9 hydroxyl groups per nm². The oxide was melted and quenched alone, between flat walls, on the learned potential NEP89, and then annealed on the learned potential PET-MAD, while a restraint kept the film from polarising along the normal. This one was chosen from 8 that r²SCAN+rVV10 relaxed, by their energies, gaps, built-in fields and odd coordinations. r²SCAN+rVV10 aged it by keeping whichever of 84 local disturbances lowered it, and relaxed its atoms and its period. It is one model of many possible local structures.", "method": "Plane-wave PAW DFT in our DFT code, with waves that fade out about a cutoff of 510 eV and end at 561, the one k-point (¼, ¼, ¼) and 0.01 eV of Gaussian smearing. The meta-GGA r²SCAN and the screened hybrid HSE06 each relaxed all the atoms, at a fixed lattice. In this stack r²SCAN has rVV10 and HSE06 has D3(BJ), and the others have no dispersion. In the model that corrects for periodic images, the sheet has its bulk crystal's permittivities over one layer's spacing, and a further 0.6 Å of vacuum, with smoothed edges, parts it from the insulator on each side. That width was fitted to the far atoms' potentials in 58 charged states of such stacks with glasses, and in five with h-BN. The learned potential PET-MAD, which knows no charge, relaxed 72 starts near this site and proposed 26 forms. Rough neutral single points, and then the relaxed states' orbitals, suggested which charges could be stable with the Fermi level between about -1.6 and 3.7 eV on HSE06's scale below. No charge past ±4 was tried, nor past ±2 in a cell that differs from the clean one only by an O atom or an added H. r²SCAN relaxed the likeliest forms, and some that were built by rule, with the charge +2, +1, 0 or −1. In each charge that it held, it also relaxed any new form among the lowest two that another learned potential found from those forms and 32 or more distortions. That search had two rounds, whose starts and forms are counted together, repeats included. The second had more and other distortions, and handed up to twice as many forms to r²SCAN. HSE06 relaxed the lowest of them and further starts, with the charge +1, 0 or −1. Each charge's lowest state was then solved again, in every functional, with a free spin and a search for lower electronic states. A charge counts only if it stays at the defect. Its periodic images are removed by this study's own solution of Komsa and Pasquarello's model, with a Gaussian charge and a fitted dipole between layers of calculated permittivity, lined up at the far atoms. As a check, HSE06 relaxed each state again in a cell of twice the area, without that search. A layer's band edges are calculated apart, in the same functional on a k-mesh, and lined up by the potential at its inner atoms. They are the bulk material's, and lack a thin layer's confinement, though a monolayer's are those of the lone sheet. A crystal's have r²SCAN's shift from spin–orbit coupling, which nothing else has, and a glass's lie in the tails of its bands. No energy has vibrations or temperature.", "known_errors": "Against 10 measured levels of dangling bonds at Si and SiC under SiO₂, HSE06 was 0.58 eV off on average (28% of the gap). That failed our check, as it did no better between like cases than predicting no change. On Si its +1/0 levels were on average 0.31 eV too low (28%), and its 0/−1 levels 0.13 eV too high (12%). On SiC those of a C adatom over a second-layer C, which may not be the measured centre, were 2.01 eV too high (62%). Against 46 measured levels of main-group defects in bulk crystals, placed in the middle of such stacks' channels, HSE06 gave a value for 43, and was 0.13 eV off on average (7% of the gap). That missed our marks, but beat predicting no change between like cases. Against 24 measured levels of transition metals placed likewise, HSE06 was 0.18 eV off on average (13% of the gap). That passed our check. Against 9 measured levels in insulators, which are less surely assigned, HSE06 gave a value for 7, and was 0.54 eV off on average (8% of the insulator's calculated gap), mostly too low. That missed our marks, but beat predicting no change between like cases. Against 36 measured valence offsets at insulators, HSE06 was 0.73 eV off on average (36% of their size), mostly too low. That missed our marks, but beat predicting no change between like cases. HSE06's isotropic hyperfine couplings were a median of 22% from 9 measured ones. That missed our marks, but beat predicting no change between like cases. This stack's HSE06 barrier for holes from MoS₂ into amorphous SiO₂, as a mean over its interfaces, is 1.17 eV (30%) under one laboratory's measurement. A 4×4 k-mesh moved r²SCAN's formation energies of seven defects by up to 0.03 eV (about 1%) in a stack on Si that is 12 Å wide, and a Si vacancy's by 0.18 eV (about 5%) in one of 11 Å. The search for forms had one round unless the method says two, and it can miss a lower one, above all in a glass. After one round, a harder search put some charge over 0.1 eV lower in r²SCAN in 18 of 70 random defects, by 0.55 eV on average (19% of those formation energies) and up to 1.3. After two, a third round did so in 8 of 50 others, by 0.47 eV on average (23% of those formation energies) and up to 1.0. A state with fewer than two unpaired electrons had our DFT code's light search for lower electronic states, and its standard one lowered none of 180 such states. In 139 defects, VASP's r²SCAN levels on the same structures differed by 0.02 eV on average (0.8% of the first layer's HSE06 gap).", "notes": ["In charge 0 the atoms ended in different forms in HSE06 and r²SCAN, so part of their difference is one of structure.", "In charge +1 it lies 2.6 Å into the amorphous SiO₂ from interface 1, monolayer MoS₂ under amorphous SiO₂."], "conventions": "Edges, levels and orbitals count from each functional's own valence edge of monolayer MoS₂, where that layer comes nearest to the defect. A formation energy has the Fermi level there, and exchanges atoms with H₂ molecules. Atoms keep their numbers in the clean stack. The near atoms' places count from the defect's centre, with z across the layers. Each is at its periodic image nearest that, so a bond may cross the cell's edge. An IAO charge is an atom's charge in our DFT code's intrinsic atomic orbitals. A distortion leaves out any shift of the whole sheet against the film.", "band_edges_eV": {"HSE06": {"monolayer MoS₂": {"valence": 0.0, "conduction": 2.12}, "amorphous SiO₂": {"valence": -2.7, "conduction": 4.77}}, "HISS": {"monolayer MoS₂": {"valence": 0.0, "conduction": 2.14}, "amorphous SiO₂": {"valence": -3.33, "conduction": 5.21}}, "TASK": {"monolayer MoS₂": {"valence": 0.0, "conduction": 1.76}, "amorphous SiO₂": {"valence": -2.31, "conduction": 6.18}}, "r²SCAN": {"monolayer MoS₂": {"valence": 0.0, "conduction": 1.73}, "amorphous SiO₂": {"valence": -2.06, "conduction": 4.18}}}, "lowest held charges as the Fermi level rises through the gap of monolayer MoS₂": {"HSE06": ["+1", "0", "−1"], "HISS": ["+1", "0", "−1"], "TASK": ["+1", "0", "−1"], "r²SCAN": ["+1", "0", "−1"]}, "charge_transition_levels": [{"charges": "+1/0", "eV": {"HSE06": 1.55, "HISS": 1.56, "TASK": 1.36, "r²SCAN": 1.26}, "against monolayer MoS₂": {"in the gap": ["HSE06", "HISS", "TASK", "r²SCAN"]}, "in_HSE06": {"both_charges_can_be_the_lowest": true, "note": "The two charges differ in their bonds, so the distortion and any relaxation energy include that rebonding, which may have a barrier.", "from the edges of monolayer MoS₂, eV": {"over_valence": 1.55, "under_conduction": 0.57}, "from the edges of amorphous SiO₂, eV": {"over_valence": 4.24, "under_conduction": 3.23}, "at the fixed atoms of charge 0": {"vertical_level_eV": 0.49, "relaxation_energy_eV": 1.06}, "eV in a cell of twice the area": 1.52}}, {"charges": "0/−1", "eV": {"HSE06": 1.77, "HISS": 1.88, "TASK": 1.61, "r²SCAN": 1.53}, "against monolayer MoS₂": {"in the gap": ["HSE06", "HISS", "TASK", "r²SCAN"]}, "in_HSE06": {"both_charges_can_be_the_lowest": true, "mass_weighted_distortion_angstrom_root_u": 2.6, "note_on_the_distortion": "Its largest move is H177's, about 6 Å from the defect, and may be a rearrangement of the stack's own. The atoms within 5 Å of the defect give 1.5 Å√u.", "from the edges of monolayer MoS₂, eV": {"over_valence": 1.77, "under_conduction": 0.35}, "from the edges of amorphous SiO₂, eV": {"over_valence": 4.47, "under_conduction": 3.0}, "at the fixed atoms of charge 0": {"vertical_level_eV": 2.0, "relaxation_energy_eV": 0.23}, "at the fixed atoms of charge −1": {"vertical_level_eV": 1.59, "relaxation_energy_eV": 0.19}, "eV in a cell of twice the area": 1.85}}], "U = E(q+1) + E(q−1) − 2E(q), in eV, by q": {"0": {"HSE06": 0.23, "HISS": 0.32, "TASK": 0.25, "r²SCAN": 0.27}}, "charge_states": [{"charge": "+1", "formation_energy_eV": {"HSE06": -0.06, "HISS": -0.09, "r²SCAN": 0.27}, "in_HSE06": {"net_spin_moment_mu_B": 0, "atoms": [{"atom": "H184", "bonds_angstrom": {"O159": 0.968}, "iao_charge": 0.48}], "new_bonds_angstrom": {"O159–H184": 0.97}, "largest_move_of_a_host_atom_angstrom": {"within 5 Å": 0.17, "beyond": 0.29}, "included_correction_for_periodic_images_eV": 0.22, "near_atoms_angstrom": {"S24": [-0.08, 1.16, -1.14], "S21": [1.51, -1.58, -1.15], "S10": [-1.67, -1.58, -1.15], "Mo35": [1.51, 0.25, -2.68], "Mo23": [-1.66, 0.26, -2.68], "S36": [3.1, 1.17, -1.15], "S13": [-3.26, 1.17, -1.14], "Mo20": [-0.08, -2.49, -2.69], "H184": [2.13, -1.25, 3.0], "O106": [-0.89, -2.29, 3.14], "Mo38": [-0.07, 2.99, -2.68], "O159": [1.51, -1.27, 3.74], "O149": [-3.36, -1.74, 2.16], "S39": [1.52, 3.92, -1.17], "S25": [-0.08, 1.17, -4.22], "S27": [-1.67, 3.92, -1.14], "S7": [-0.08, -4.31, -1.16]}}, "change of HSE06's formation energy in a cell of twice the area, eV": 0.01, "higher_forms_without_the_electronic_search": {"HSE06": [{"eV_higher": 0.07, "net_spin_moment_mu_B": 0, "new_bonds_angstrom": {"S21–H184": 1.35}}], "r²SCAN": [{"eV_higher": 0.06, "net_spin_moment_mu_B": 0, "new_bonds_angstrom": {"O130–H184": 0.98}}, {"eV_higher": 0.09, "net_spin_moment_mu_B": 0, "new_bonds_angstrom": {"S21–H184": 1.36}}, {"eV_higher": 0.14, "net_spin_moment_mu_B": 0, "new_bonds_angstrom": {"S10–H184": 1.37}}, {"eV_higher": 0.19, "net_spin_moment_mu_B": 0, "new_bonds_angstrom": {"O106–H184": 0.98}}, {"eV_higher": 0.44, "net_spin_moment_mu_B": 0, "new_bonds_angstrom": {"O106–H184": 1.01}}, {"eV_higher": 0.56, "net_spin_moment_mu_B": 0, "new_bonds_angstrom": {"Si67–O117": 1.65, "Si74–O97": 1.76, "O159–H184": 0.96}, "broken_bonds_angstrom": {"Si67–O159": 2.55, "Si74–O117": 2.82}}]}}, {"charge": "0", "formation_energy_eV": {"HSE06": 1.49, "HISS": 1.46, "r²SCAN": 1.53}, "in_HSE06": {"net_spin_moment_mu_B": 1, "atoms": [{"atom": "H184", "bonds_angstrom": {"S24": 1.377}, "iao_charge": 0.1}, {"atom": "Mo38", "bonds_angstrom": {"S28": 2.354, "S25": 2.363, "S40": 2.371, "S39": 2.387, "S27": 2.404, "S24": 2.704}, "iao_charge": 0.4, "iao_charge_in_the_clean_stack": 0.41}], "new_bonds_angstrom": {"S24–H184": 1.38}, "largest_move_of_a_host_atom_angstrom": {"within 5 Å": 0.21, "beyond": 1.42}, "hirshfeld_spins": {"Mo38": 0.68, "S24": 0.11}, "hyperfine_couplings_MHz": [{"atom": "H184", "isotope": "H-1", "isotropic": 211.1, "principal_values": [210.1, 210.5, 212.8]}, {"atom": "S24", "isotope": "S-33", "isotropic": 142.5, "principal_values": [130.5, 144.0, 152.9]}, {"atom": "Mo38", "isotope": "Mo-95", "isotropic": 39.7, "principal_values": [5.0, 32.8, 81.1]}, {"atom": "Mo26", "isotope": "Mo-95", "isotropic": -5.9, "principal_values": [-9.6, -5.5, -2.7]}], "localised_orbitals": [{"eV": 0.46, "spin": "up", "filling": 1.0, "share_on_the_near_atoms": 0.74, "largest_shares": {"Mo38": 0.36, "S24": 0.11, "H184": 0.08}}, {"eV": 1.95, "spin": "down", "filling": 0.0, "share_on_the_near_atoms": 0.64, "largest_shares": {"Mo38": 0.22, "H184": 0.08, "S24": 0.08, "Mo23": 0.07}}], "included_correction_for_periodic_images_eV": 0.0, "near_atoms_angstrom": {"H184": [0.0, 0.0, 0.0], "S24": [0.0, 0.99, -0.96], "S10": [-1.6, -1.66, -1.13], "S21": [1.6, -1.66, -1.13], "Mo23": [-1.59, 0.2, -2.62], "Mo35": [1.59, 0.2, -2.63], "S13": [-3.19, 1.14, -1.11], "S36": [3.19, 1.14, -1.12], "Mo20": [0.0, -2.53, -2.68], "O106": [-0.9, -2.28, 3.15], "Mo38": [0.01, 3.02, -2.75], "O159": [1.49, -1.27, 3.74], "S25": [0.0, 1.12, -4.15], "O149": [-3.36, -1.68, 2.19], "S27": [-1.57, 3.89, -1.16], "S39": [1.59, 3.88, -1.18], "S7": [0.0, -4.36, -1.16], "S28": [-1.61, 3.89, -4.21], "S40": [1.62, 3.9, -4.25]}}, "change of HSE06's formation energy in a cell of twice the area, eV": -0.01, "higher_forms_without_the_electronic_search": {"r²SCAN": [{"eV_higher": 0.03, "net_spin_moment_mu_B": 1, "new_bonds_angstrom": {"S10–H184": 1.39}}]}}, {"charge": "−1", "formation_energy_eV": {"HSE06": 3.26, "HISS": 3.34, "r²SCAN": 3.06}, "in_HSE06": {"net_spin_moment_mu_B": 0, "atoms": [{"atom": "H184", "bonds_angstrom": {"S24": 1.395}, "iao_charge": 0.02}], "new_bonds_angstrom": {"S24–H184": 1.4}, "largest_move_of_a_host_atom_angstrom": {"within 5 Å": 0.33, "beyond": 1.47}, "localised_orbitals": [{"eV": 1.65, "spin": "both", "filling": 1.0, "share_on_the_near_atoms": 0.72, "largest_shares": {"Mo38": 0.38, "S24": 0.08, "H184": 0.07}}], "included_correction_for_periodic_images_eV": -0.04, "near_atoms_angstrom": {"H184": [0.05, -0.11, -0.05], "S24": [0.06, 1.0, -0.89], "S10": [-1.54, -1.59, -1.16], "S21": [1.65, -1.59, -1.16], "Mo23": [-1.51, 0.28, -2.63], "Mo35": [1.61, 0.28, -2.64], "S13": [-3.12, 1.24, -1.15], "S36": [3.24, 1.24, -1.16], "Mo20": [0.06, -2.46, -2.72], "O106": [-0.93, -2.29, 3.16], "Mo38": [0.08, 3.09, -2.87], "O159": [1.47, -1.31, 3.76], "S25": [0.05, 1.17, -4.22], "S27": [-1.47, 3.94, -1.23], "O149": [-3.41, -1.75, 2.18], "S39": [1.61, 3.94, -1.24], "S7": [0.06, -4.3, -1.21]}}, "change of HSE06's formation energy in a cell of twice the area, eV": 0.06, "higher_forms_without_the_electronic_search": {"r²SCAN": [{"eV_higher": 0.07, "net_spin_moment_mu_B": 0, "new_bonds_angstrom": {"S10–H184": 1.42}}, {"eV_higher": 0.11, "net_spin_moment_mu_B": 0, "new_bonds_angstrom": {"S24–H184": 1.41}}, {"eV_higher": 0.15, "net_spin_moment_mu_B": 0, "new_bonds_angstrom": {"S21–H184": 1.41}}, {"eV_higher": 0.4, "net_spin_moment_mu_B": 0, "new_bonds_angstrom": {"Si71–H184": 1.51}}, {"eV_higher": 0.69, "net_spin_moment_mu_B": 0, "new_bonds_angstrom": {"Si67–H184": 1.52}}, {"eV_higher": 0.82, "net_spin_moment_mu_B": 0, "new_bonds_angstrom": {"Si56–H184": 1.55}}, {"eV_higher": 0.89, "net_spin_moment_mu_B": 0, "new_bonds_angstrom": {"Si80–H184": 1.5}}]}}], "charges_tried_and_not_held": {"r²SCAN": {"+2": "a hole lay in the stack's own filled states, wholly or in part"}}, "agreement_of_the_functionals": {"formation_energies_of_one_sign": "2 of 3"}, "run_times": ["r²SCAN relaxation in our DFT code, 17 runs (183 to 184 atoms): 63 to 907 s each on 16 vCPUs (AMD EPYC, AMD EPYC 9755, Intel Xeon).", "search of the defect's forms with the learned potential PET-MAD, 2 runs (184 atoms): 330 to 421 s each on 16 vCPUs (AMD EPYC).", "r²SCAN single point with a search for lower states in our DFT code (183 atoms): 199 s on 16 vCPUs (AMD EPYC).", "r²SCAN rough single points on the proposed forms in our DFT code, 5 runs (184 atoms): 20 to 182 s each on 16 vCPUs (AMD EPYC, Intel Xeon 6975P-C, Intel Xeon Platinum 8259CL).", "relaxations with a learned potential, and not DFT, 6 runs (184 atoms): 7 to 15 s each on one shared H100.", "r²SCAN relaxation in our DFT code, 19 runs (183 to 184 atoms): 13 to 38 s each on one H100.", "r²SCAN single point with a search for lower states in our DFT code, 5 runs (184 atoms): 14 to 18 s each on one H100.", "HSE06 relaxation in our DFT code (183 atoms): 453 s on 16 vCPUs (AMD EPYC).", "HSE06 single point with a search for lower states in our DFT code (183 atoms): 909 s on 16 vCPUs (AMD EPYC).", "HSE06 relaxation in our DFT code, 8 runs (184 to 367 atoms): 17 to 79 s each on one H100.", "HSE06 single point with a search for lower states in our DFT code, 6 runs (184 atoms): 33 to 56 s each on one H100.", "HISS single point with a search for lower states in our DFT code, 3 runs (184 atoms): 56 to 98 s each on one H100.", "HISS single point with a search for lower states in our DFT code (183 atoms): 1,029 s on 16 vCPUs (AMD EPYC).", "TASK single point with a search for lower states in our DFT code, 3 runs (184 atoms): 14 to 18 s each on one H100.", "TASK single point with a search for lower states in our DFT code (183 atoms): 193 s on 16 vCPUs (AMD EPYC).", "HSE06 relaxation in our DFT code (366 atoms): 61 s on one H200."]}